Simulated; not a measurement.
{"formula": "CuS", "space_group": "P6_3/mmc", "property": "relaxed structure and ground state", "method": {"name": "BEEF-vdW", "program": "VASP 6.6.1", "in_general": "The crystal is relaxed with density functional theory in VASP, a plane-wave PAW code, using BEEF-vdW, a nonlocal van der Waals functional that was trained on molecules, solids and surfaces, with spin. DFT starts from a learned potential's guess (PET-MAD or PET-OMat) where that lies near the starting structure, and from the starting structure too where the guess goes far. A few collinear magnetic orders are tried wherever a moment survives, and the relaxation keeps the starting symmetry unless such an order lowers it. All this is at 0 K, for perfectly ordered crystals, without zero-point energy, spin–orbit coupling or a Hubbard U. VASP gives the energies, forces and stresses, and our own optimiser moves the atoms and the cell, with the stress corrected for the finite cutoff."}, "structure": {"cell": {"a": 3.843, "c": 16.678}, "sites": [["Cu", "2c", "1/3", "2/3", 0.25], ["Cu", "4f", "1/3", "2/3", 0.606], ["S", "2d", "1/3", "2/3", 0.75], ["S", "4e", 0, 0, 0.0632]], "relaxed_in": "BEEF-vdW", "starting_structure": "a measured one from the Crystallography Open Database", "before_relaxation": {"space_group": "P6_3/mmc", "cell": {"a": 3.796, "c": 16.382}, "sites": [["Cu", "2c", "1/3", "2/3", 0.25], ["Cu", "4f", "1/3", "2/3", 0.6072], ["S", "2d", "1/3", "2/3", 0.75], ["S", "4e", 0, 0, 0.0637]]}}, "values": {"volume_Å3_per_atom": 17.77, "density_g_per_cm3": 4.47, "formation_energy_eV_per_atom": -0.196, "band_gap_eV": 0.0, "magnetic_order": "none"}, "measured": ["Measured at an unlisted temperature: a = 3.796 Å and c = 16.382 Å (Ohmasa et al., Mineralogical Journal, 1977; COD 9009723). The relaxed volume is 4.3% larger. In the measured cell, the relaxed fractional coordinates put every atom within 0.02 Å of its measured place."], "notes_on_the_results": {"notes": ["Relaxed CuS: space group P6_3/mmc, 12 atoms in the primitive cell, 17.77 Å³ per atom, 4.47 g/cm³", "Neighbours: Cu1 has 3 S at 2.22 Å [CuS₃ trigonal plane]. Cu2 has 4 S (3 at 2.33 and 1 at 2.40 Å) [CuS₄ tetrahedron]. S1 has 5 Cu (3 at 2.22 and 2 at 2.40 Å). S2 has 1 S at 2.11 Å and 3 Cu at 2.33 Å. The shortest Cu–Cu distance is 3.27 Å.", "Formation energy: −0.196 eV per atom, from fcc Cu (space group Fm-3m) and orthorhombic S₈ (space group Fddd).", "Magnetism: no moments. No lower state came from starting with parallel spins.", "Band gap (BEEF-vdW): none, so it is a metal. The density of states at the Fermi level, averaged over about 0.1 eV, is 0.31 per eV per atom."]}, "run_times": {"this_calculation": ["VASP, BEEF-vdW single point, 4 runs (12 atoms): from 68 s (128 k-points, light settings) to 2.0 min (300 k-points) on 16 vCPUs, summing to 5.5 min.", "The learned potential PET-OMat, finite-difference Hessian to precondition DFT's relaxation (12 atoms): 10 s on 4 vCPUs (Intel Xeon).", "VASP, BEEF-vdW relaxation (12 atoms, 128 k-points, 4 steps): 3.4 min on 16 vCPUs (Intel Xeon).", "VASP, BEEF-vdW single point with band energies (12 atoms, 300 k-points, bands at 78 k-points): 2.4 min on 16 vCPUs (Intel Xeon).", "Together these used 3.1 vCPU-hours."]}}